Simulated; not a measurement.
{"formula": "Sr2BiAlSe5", "space_group": "Cmc2_1", "property": "effective masses", "method": {"name": "r²SCAN+rVV10 without spin–orbit coupling or phonons, as the bare bands' conductivity masses, averaged over each edge's carriers at 300 K", "program": "The DFT code and BoltzTraP2 26.3.1", "known_error": "Without spin–orbit coupling, masses in compounds of Tl, Pb, Bi, Po or At can be far off, and in our tests on two lead chalcogenides were about four times the measured ones or more."}, "notes": ["A carrier's mass is the harmonic mean over directions.", "The distance to the next band is the least at one k-point, among the states within 0.1 eV of the edge.", "Spin–orbit coupling on its heavy atoms can change the masses markedly.", "Coordinates of k are in the reciprocal axes of the conventional cell.", "The remaining notes are on the crystal's structure and ground state.", "Without spin–orbit coupling, the gap in r²SCAN+rVV10 of a compound of Pb, Bi or Po can be far wider than the real one, as it is in PbTe and Bi₂Te₃.", "With spin–orbit coupling a gap in r²SCAN+rVV10 is usually too narrow, so it needn't be nearer the real one than the gap without."], "caution": "Some of these results are doubtful; see the notes after them.", "structure": {"cell": {"a": 4.112, "b": 18.415, "c": 12.969}, "sites": [["Sr", "4a", 0, 0.1129, 0], ["Sr", "4a", 0, 0.1247, 0.3527], ["Bi", "4a", 0, 0.2046, 0.6494], ["Al", "4a", 0, 0.4468, 0.2618], ["Se", "4a", 0, 0.0301, 0.6619], ["Se", "4a", 0, 0.2869, 0.996], ["Se", "4a", 0, 0.3215, 0.3155], ["Se", "4a", 0, 0.3527, 0.6745], ["Se", "4a", 0, 0.4931, 0.9207]], "relaxed_in": "r²SCAN+rVV10", "starting_structure": "a calculated one from the Alexandria database"}, "values": {"electron_mass_mₑ": 0.53, "electron_masses_by_direction_mₑ": {"along a": 0.2, "along c": 2.4, "along b": 4.1}, "electron_density_of_states_mass_mₑ": 2.0, "effective_density_of_conduction_states_at_300_K_per_cm3": 7.1e+19, "conduction_bottom_at": "Γ", "distance_to_the_next_conduction_band_eV": 0.0, "hole_mass_mₑ": 0.85, "hole_masses_by_direction_mₑ": {"along a": 0.58, "along c": 0.76, "along b": 2.1}, "hole_density_of_states_mass_mₑ": 1.4, "effective_density_of_valence_states_at_300_K_per_cm3": 4.2e+19, "valence_top_at": "near k = (0.2, 1, 0)", "distance_to_the_next_valence_band_eV": 0.13}, "ground_state": {"method": "r²SCAN+rVV10", "program": "dft", "energy_above_hull_meV_per_atom": 3, "magnetic_order": "none"}, "notes_on_the_results": {"notes": ["HSE06 puts the conduction bottom at zone-boundary point k = (0, 1, 0.5), so the electrons' masses may differ from these.", "With spin–orbit coupling the conduction bottom is at a point near k = (0, 0.96, 0.12), so the electrons' masses may differ from these."]}, "run_times": {"this_property": ["r²SCAN+rVV10 single point with band energies, 6 runs (18 atoms, 20 k-points): from 17 s (bands at 28 k-points) to 2.0 min (bands at 320 k-points) on 16 vCPUs (AMD EPYC), summing to 7.7 min.", "r²SCAN+rVV10 single point with band energies (18 atoms, 20 k-points, bands at 1 k-point): 18 s on 4 vCPUs (AMD EPYC).", "BoltzTraP2, band interpolation and Boltzmann transport (18 atoms, 7 bands, 644 irreducible k-points): 18 s on 4 vCPUs (AMD EPYC).", "Together these used 2.1 vCPU-hours."]}}